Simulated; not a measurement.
{"film": "amorphous Ga₂O₃", "defect": "one H in an oxygen vacancy", "method": "Plane-wave PAW DFT in VASP 6.6.1, with the potentials In_d, Ga_d_GW, Zn, O and H, at 450 eV, in a periodic amorphous cell of about 72 metal atoms, made self-consistent at the one k-point (¼, ¼, ¼). Each run begins with a rough one in PBEsol, which in a charged cell gives a BRMIX warning, as it starts from neutral atoms. Every run is a single point at a structure that r²SCAN relaxed in our DFT code, in a cell that a learned potential had quenched. A defect's structure is a minimum from a search about one site. It needn't be the lowest there, nor its charge the stable one. The cell has one defect for about 100 O, and a uniform background cancels any charge. Its O are matched to the perfect film's by the least movement, which also names any vacant site, and a distance from the defect is from the nearest of that site and its H. r²SCAN and LAK are meta-GGAs, and HSE06 is a screened hybrid. A hyperfine coupling, as ESR or ENDOR sees it, is between the cell's one unpaired electron and a nucleus, with the atoms at rest, scalar relativity and no spin–orbit coupling. It has an isotropic (Fermi contact) part and a dipolar one, and its principal values include both. The core's polarisation is included for O, and left out for the metals. The nuclear g-factors are 5.586 for ¹H, −0.758 for ¹⁷O, 1.231 for ¹¹⁵In, 1.344 for ⁶⁹Ga and 0.350 for ⁶⁷Zn, from PySCF's table. An atom's spin is that within its own sphere, so the atoms' spins add up to less than one, and H's small sphere holds only about 37% of a neutral H atom's. The spread is the share of the atoms over which the spin lies, by the participation ratio of their spins' sizes. The pattern's standard deviation is that in field of all the ESR lines together, resolved splittings included, from the couplings of all the cell's In, Ga and H, taken as those isotopes, over all directions, at a g of 2 and in a much greater field. It isn't one line's width, and where one nucleus gives most of it, ESR may see separate lines. In, Ga and Zn count as bonded to O within 2.65, 2.35 and 2.5 Å, and to H within 2.45, 2.2 and 2.25, and H to O within 1.3.", "film's_making": "The film is modelled by 8 cubic, periodic and stoichiometric cells of 180 atoms, with no surface and no hydrogen of their own. A learned potential cooled each from a melt, at 10 K/ps from 1,900 to 700 K, at no pressure. r²SCAN relaxed the cells to zero pressure, though a cube keeps a shear stress of about 1 GPa, and aged them: it put a vacancy (neutral, and +2) or a proton at each O, or a hydride beside each metal atom, relaxed, undid that and relaxed again, and kept any form that was over 0.04 eV lower with no O–O or metal–metal bond. A wider search can still find lower ones. A sputtered or ALD film isn't made so, and its structure may differ.", "known_errors": "Such a form is almost never the stable one, and many sites have none. Of about 2,100, 99% lay over the mean of the two neighbouring charges in HSE06, and a neutral H atom by 1.7 to 3.2 eV. In eight small radicals in r²SCAN, each element's largest principal values were on average within 3% of those of PySCF with all electrons. In another, whose spin lies in a p orbital of O, r²SCAN's isotropic part there was 50% too large, and HSE06's 4%. At a Zn with spin in its d shell, the core's term that is left out can exceed the isotropic coupling. In six defects' cells in r²SCAN, four k-points moved the largest isotropic coupling by at most 3%, though in three the gap closed, so a larger cell, which wasn't tried, might not hold the electron so. LAK's and HSE06's values are at r²SCAN's structure, and would differ at their own. No second code has repeated a film.", "lab_check": "Against the largest principal values at ten nuclei, of interstitial Zn in ZnSe, H in CaF₂, muonium in MgO and the radicals ZnH, GaO and InO, HSE06's median miss was 5%, with eight within 30%, which passes our bars of 15% and three quarters. r²SCAN's was 5%, and LAK's 6%. But the only Ga and In among them, in GaO and InO, were 46 and 68% too small in HSE06, 30 and 44% in r²SCAN, and 10 and 12% in LAK. We found no measured coupling of a vacancy, or in a film.", "series": "Hyperfine couplings: single H atoms in oxygen vacancies in amorphous Ga₂O₃", "cell": {"name": "cell 3, site 104", "atoms_with_no_defect": "Ga72 O108", "side_Å": 12.74, "film's_density_g/cm³": 5.26}, "charge": "0", "hydrogen_is": "H on metal", "metals_about_the_vacant_site_in_the_perfect_film": "Ga3", "atoms_within_4_Å_of_the_defect_or_described_below,_by_their_numbers_in_this_cell,_xyz_in_Å": "the vacant site: 0.10 -0.08 0.21; H 179: 0.00 0.00 0.00; Ga 22: -0.31 -1.13 -1.08; Ga 7: 1.60 -0.78 1.15; Ga 6: -0.86 1.35 1.42; O 171: 0.65 0.43 2.44; O 85: 1.45 -1.99 -0.37; O 80: 0.65 2.44 0.69; O 175: -1.84 -0.31 1.99; O 90: -1.95 -0.36 -1.79; O 118: -2.07 1.73 0.00; O 158: 0.17 1.38 -2.41; Ga 24: -0.52 -1.53 2.53; O 116: 3.05 0.22 0.56; Ga 39: 0.59 2.70 -1.17; O 87: 0.63 -1.16 -2.73; O 166: -1.21 -2.78 -1.06; Ga 17: -3.29 0.31 -0.57; Ga 27: -1.47 0.79 -3.22; O 73: -0.51 -3.30 1.78; O 176: 2.44 -2.20 2.05; Ga 61: 3.45 0.97 -1.10; O 104: 3.01 -0.31 -2.38; Ga 16: 2.12 -2.31 -2.24; O 120: 2.50 2.54 -1.53; Ga 60: 1.55 0.49 -3.54; O 130: -3.54 -1.66 -0.24; O 178: -1.85 2.64 2.38; Ga 42: 1.36 1.42 3.85", "electrons": "one more than O²⁻, OH⁻, H⁻ and H₂ need", "spin's_spread": {"r²SCAN": 0.042, "LAK": 0.041, "HSE06": 0.038}, "atom_with_the_most_spin_in_its_sphere": {"r²SCAN": "Ga 24", "LAK": "Ga 24", "HSE06": "Ga 24"}, "nuclei,_which_are_any_H_and_the_atoms_with_the_most_spin_or_contact_density": [{"nucleus": "¹H of atom 179", "neighbours_(and_how_many_O_each_metal_has)": "Ga at 1.59 Å (4 O), Ga at 2.12 Å (4 O), Ga at 2.14 Å (5 O); nearest O at 2.49 and 2.56 Å", "spin_in_s,_p_and_d": {"r²SCAN": "0.012 0.001 0.000", "LAK": "0.012 0.001 0.000", "HSE06": "0.011 0.001 0.000"}, "isotropic_coupling_MHz": {"r²SCAN": 50.3, "LAK": 47.3, "HSE06": 43.6}, "principal_values_MHz": {"r²SCAN": [45.5, 47.7, 57.6], "LAK": [42.4, 44.5, 55.0], "HSE06": [38.4, 40.7, 51.6]}}, {"nucleus": "⁶⁹Ga of atom 24", "neighbours": "O at 1.88, 1.90, 1.92 and 2.29 Å; nearest metal Ga at 2.63 Å", "from_the_defect_Å": 2.8, "in_the_perfect_film": "O at 1.83, 1.87, 1.88 and 1.94 Å; nearest metal Ga at 2.89 Å", "moved_from_there_Å": 0.25, "spin_in_s,_p_and_d": {"r²SCAN": "0.122 0.075 0.012", "LAK": "0.125 0.078 0.011", "HSE06": "0.127 0.080 0.014"}, "isotropic_coupling_MHz": {"r²SCAN": 2453, "LAK": 2517, "HSE06": 2528}, "principal_values_MHz": {"r²SCAN": [2400, 2405, 2553], "LAK": [2458, 2463, 2630], "HSE06": [2472, 2476, 2635]}}, {"nucleus": "⁶⁹Ga of atom 7", "neighbours": "O at 1.87, 1.88, 1.95 and 2.01 Å; H at 2.12 Å; nearest metal Ga at 2.63 Å", "from_the_defect_Å": 1.9, "in_the_perfect_film": "O at 1.84, 1.87, 1.89, 1.99 and 1.99 Å; nearest metal Ga at 2.85 Å", "moved_from_there_Å": 0.18, "spin_in_s,_p_and_d": {"r²SCAN": "0.060 0.044 0.013", "LAK": "0.059 0.044 0.013", "HSE06": "0.062 0.047 0.015"}, "isotropic_coupling_MHz": {"r²SCAN": 1217, "LAK": 1175, "HSE06": 1230}, "principal_values_MHz": {"r²SCAN": [1181, 1185, 1283], "LAK": [1137, 1140, 1248], "HSE06": [1193, 1197, 1301]}}, {"nucleus": "¹⁷O of atom 171", "neighbours_(and_how_many_O_each_metal_has)": "Ga at 1.86 Å (4 O), Ga at 2.01 Å (4 O), Ga at 2.05 Å (5 O), Ga at 2.29 Å (4 O)", "from_the_defect_Å": 2.35, "in_the_perfect_film": "Ga at 1.85 Å (4 O), Ga at 1.94 Å (4 O), Ga at 1.99 Å (5 O)", "moved_from_there_Å": 0.46, "spin_in_s,_p_and_d": {"r²SCAN": "0.022 0.077 0.000", "LAK": "0.022 0.081 0.000", "HSE06": "0.024 0.077 0.000"}, "isotropic_coupling_MHz": {"r²SCAN": -213, "LAK": -210, "HSE06": -218}, "principal_values_MHz": {"r²SCAN": [-197, -198, -244], "LAK": [-194, -195, -240], "HSE06": [-201, -203, -251]}}, {"nucleus": "¹⁷O of atom 73", "neighbours_(and_how_many_O_each_metal_has)": "Ga at 1.85 Å (4 O), Ga at 1.88 Å (4 O), Ga at 1.92 Å (4 O)", "from_the_defect_Å": 3.63, "in_the_perfect_film": "Ga at 1.87 Å (4 O), Ga at 1.90 Å (4 O), Ga at 1.97 Å (5 O)", "moved_from_there_Å": 0.37, "spin_in_s,_p_and_d": {"r²SCAN": "0.012 0.052 0.000", "LAK": "0.012 0.055 0.000", "HSE06": "0.013 0.051 0.000"}, "isotropic_coupling_MHz": {"r²SCAN": -116, "LAK": -117, "HSE06": -117}, "principal_values_MHz": {"r²SCAN": [-105, -106, -138], "LAK": [-106, -106, -138], "HSE06": [-106, -106, -138]}}, {"nucleus": "⁶⁹Ga of atom 42", "neighbours": "O at 1.84, 1.86, 1.86 and 1.86 Å; nearest metal Ga at 3.08 Å", "from_the_defect_Å": 4.13, "in_the_perfect_film": "O at 1.84, 1.85, 1.86 and 1.87 Å; nearest metal Ga at 3.09 Å", "moved_from_there_Å": 0.13, "spin_in_s,_p_and_d": {"r²SCAN": "0.012 0.008 0.001", "LAK": "0.011 0.008 0.001", "HSE06": "0.011 0.009 0.002"}, "isotropic_coupling_MHz": {"r²SCAN": 247, "LAK": 223, "HSE06": 210}, "principal_values_MHz": {"r²SCAN": [241, 241, 259], "LAK": [216, 217, 235], "HSE06": [203, 204, 223]}}, {"nucleus": "⁶⁹Ga of atom 22", "neighbours": "O at 1.88, 1.90, 1.95 and 2.08 Å; H at 1.59 Å; nearest metal Ga at 2.94 Å", "from_the_defect_Å": 1.59, "in_the_perfect_film": "O at 1.81, 1.86, 1.92, 1.94 and 2.10 Å; nearest metal Ga at 2.92 Å", "moved_from_there_Å": 0.13, "spin_in_s,_p_and_d": {"r²SCAN": "0.008 0.008 0.002", "LAK": "0.007 0.007 0.002", "HSE06": "0.008 0.008 0.002"}, "isotropic_coupling_MHz": {"r²SCAN": 165, "LAK": 148, "HSE06": 160}, "principal_values_MHz": {"r²SCAN": [159, 159, 177], "LAK": [142, 142, 159], "HSE06": [153, 154, 171]}}], "ESR_pattern's_standard_deviation_mT": {"whole": {"r²SCAN": 110.3, "LAK": 111.7, "HSE06": 113.0}, "without_the_nucleus_that_adds_most": {"r²SCAN": 50.6, "LAK": 48.6, "HSE06": 50.7}}, "run_times": ["r²SCAN single point with spin, and hyperfine couplings, in VASP (180 atoms): 1,641 s on 16 vCPUs (Intel Xeon).", "LAK single point with spin, and hyperfine couplings, in VASP (180 atoms): 1,980 s on 16 vCPUs (AMD EPYC).", "HSE06 single point with spin, and hyperfine couplings, in VASP (180 atoms): 4,041 s on 32 vCPUs (AMD EPYC)."]}